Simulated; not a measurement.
{"formula": "Au2O3", "space_group": "Fdd2", "property": "quasiparticle band gap", "method": {"name": "G₀W₀ from r²SCAN with the DFT code's correction for the incomplete basis, without phonons or spin–orbit coupling, but for the values that name the coupling", "program": "The DFT code, with the basis correction from", "known_error": "In our one test on a compound of Au, G₀W₀ from r²SCAN with the basis correction and the self-energy's diagonal alone lay 0.20 eV below one measured optical gap (8%), which an exciton can lower. Spin–orbit coupling was included in that test."}, "notes": ["For the gap with spin–orbit coupling, each band edge is moved as the coupling moves it in r²SCAN.", "Coordinates of k are in the reciprocal axes of the conventional cell."], "values": {"band_gap_eV": 2.13, "gap_type": "indirect", "valence_top_at": "near k = (0, 0, 0.33)", "conduction_bottom_at": "near k = (1, 0.75, 0.25)", "least_direct_gap_eV": 2.41, "least_direct_gap_at": "near k = (1, 0.7, 0.3)", "numerical_error_eV": 0.25, "quasiparticle_weight_at_valence_top": 0.71, "quasiparticle_weight_at_conduction_bottom": 0.75, "gap_between_the_same_states_in_r²SCAN_eV": 1.31, "gap_between_the_same_states_with_bare_exchange_eV": 10.1, "band_gap_with_spin_orbit_eV": 2.11, "valence_top_with_spin_orbit_at": "near k = (0.01, 0.14, 0.39)", "conduction_bottom_with_spin_orbit_at": "near k = (1, 0.62, 0.27)", "least_direct_gap_with_spin_orbit_eV": 2.33}, "structure": {"cell": {"a": 10.539, "b": 12.871, "c": 3.907}, "sites": [["Au", "16b", 0.1168, 0.2045, 0], ["O", "8a", 0, 0, 0.0648], ["O", "16b", 0.0188, 0.3321, 0.1348]], "relaxed_in": "r²SCAN", "starting_structure": "a measured one from the Crystallography Open Database"}, "ground_state": {"method": "r²SCAN", "program": "dft", "energy_above_hull_meV_per_atom": 0, "band_gap_eV": 1.3, "band_gap_with_spin_orbit_eV": 1.28, "magnetic_order": "none"}, "notes_on_the_results": {"notes": ["On 96 k-points, with the screening and the empty bands cut off at 100 eV, G₀W₀'s gap is an unconverged 2.10 eV between the final edge states. Extrapolating the mesh, from 45 and 96 points, changes that by −0.01 eV. The DFT code's own correction for the incomplete basis, taken from two further runs on that finer mesh, one without it and one with it and with the program's own choice of bands and screening cutoff, changes it by +0.04 eV. An edge lies between the mesh's points, where the correction is interpolated. The numerical error is about ±0.25 eV, mostly from the basis. The basis's share of that error isn't measured for this crystal, but is taken as 40% of the correction, and at least 0.25 eV.", "The compact d levels of Au converge very slowly with the basis in GW, so where they form a band edge, the gap rests on the DFT code's correction for that basis, and may be off by a few tenths of an eV. Its accuracy isn't established for Au, where the error may be larger.", "As is usual, this G₀W₀ takes only the self-energy's diagonal, and linearises the quasiparticle equation. The weights Z are from the runs without the basis correction.", "The DFT code gives the quasiparticle levels and their correction for the basis, and our own scripts extrapolate them in k-points and interpolate them onto a denser mesh of k-points."]}, "run_times": {"this_property": ["G₀W₀@r²SCAN quasiparticle energies with their ground state (10 atoms, 45 k-points, 357 bands, 100 eV screening cutoff): 34 s on 4 vCPUs (AMD EPYC).", "G₀W₀@r²SCAN quasiparticle energies with their ground state (10 atoms, 96 k-points, 357 bands, 100 eV screening cutoff): 32 s on 16 vCPUs (AMD EPYC).", "r²SCAN single point with band energies, 2 runs (10 atoms, 81 k-points): 8 s (bands at 5 k-points) and 9 s (bands at 29 k-points) on 4 vCPUs (AMD EPYC).", "G₀W₀@r²SCAN quasiparticle energies without the basis correction, with their ground state (10 atoms, 96 k-points, 357 bands, 100 eV screening cutoff): 5.2 min on 4 vCPUs (Intel Xeon).", "G₀W₀@r²SCAN quasiparticle energies with the basis correction, with their ground state (10 atoms, 96 k-points, 251 bands, 100 eV screening cutoff): 8.7 min on 4 vCPUs (Intel Xeon).", "r²SCAN+SOC single point with band energies (10 atoms, 81 k-points, with a search for the band edges over many further k-points): 13 s on 16 vCPUs (AMD EPYC).", "Together these used 71 vCPU-minutes."]}}